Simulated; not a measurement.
{"formula": "AlAs", "space_group": "F-43m", "property": "point defect", "of": {"defect": "interstitial H"}, "method": {"name": "r²SCAN supercell at one k-point, searched from several starting structures in PBEsol, corrected for its size, and set against HSE06's band edges, with the energies of the states that are stable or nearly so from a larger supercell of 128 atoms", "program": "VASP 6.6.1, with our DFT code for the band edges and the permittivity, and pydefect 0.10.1 for the correction", "known_error": "Hydrogen's levels were 0.07 eV from measured ones on average in eight semiconductors; formation energies were 0.5 eV off for Schottky and Frenkel pairs, nearly all in halides, and a like calculation of neutral oxygen vacancies was 0.8 eV off; those tests had no larger supercell."}, "notes": ["Charges from +1 to −1 were calculated, in a supercell of 54 atoms whose images lie 12.0 Å apart. There, at one mean-value k-point, away from Γ, VASP relaxed eleven defect structures with PBEsol, and then, with r²SCAN, the best at each charge that the defect held. A relaxation stops, often at its first step in the second functional, once it is predicted to gain under 4 meV more in the first or 8 meV in the second, and that gain is counted. One that runs out of steps may have up to 50 meV left. The size correction (after Kumagai and Oba) uses a static permittivity of 10.2.", "H₂ is taken as no richer than at 1000 K and 1 bar, and all else is at 0 K.", "Only the nearest neighbours are listed, so longer bonds may be left out.", "The remaining notes are on the crystal's structure and ground state.", "The gap in r²SCAN is typically 20 to 30% too narrow, by our tests."], "values": {"host_band_gap_eV": 2.09, "stable_charges": [1, -1], "transition_levels": [{"charges": "+1/-1", "above_valence_band_eV": 1.03, "below_conduction_band_eV": 1.06}], "formation_energy_with_fermi_level_at_valence_band_top_eV": {"+1": 1.11, "-1": 3.17}, "formation_energy_with_fermi_level_in_mid_gap_eV": 2.13, "growth_for_these_energies": {"favours_the_defect": "most", "chemical_potentials_from_elements_at_0_K_eV": {"H": -0.71}, "in_equilibrium_with": ["H₂ gas at 1000 K and 1 bar"]}}, "structure": {"cell": {"a": 5.678}, "sites": [["Al", "4a", 0, 0, 0], ["As", "4c", 0.25, 0.25, 0.25]], "relaxed_in": "r²SCAN", "starting_structure": "a measured one from the Crystallography Open Database"}, "ground_state": {"method": "r²SCAN", "program": "our DFT code", "energy_above_hull_meV_per_atom": 0, "magnetic_order": "none"}, "notes_on_the_results": {"notes": ["Aligned by the mean electrostatic potential, HSE06's valence-band top lies 0.24 eV below r²SCAN's, and its conduction-band bottom 0.05 eV above r²SCAN's, whose gap is 1.81 eV with the supercell's settings. Unless it is said below, a deep level stays put while those edges move, so its depth changes by that edge's shift.", "With r²SCAN, VASP also relaxed the states that are stable or nearly so in a larger supercell, of 128 atoms whose images lie 16.1 Å apart, and corrected them likewise. That changed their energies by 0.00 eV at +1, +0.01 eV at 0, +0.08 eV at 0 with the hole trapped and −0.01 eV at −1. The results include those changes, while the structures, the relaxation that follows a capture and any other state's energy are the first cell's. Counting from the valence-band top, the first cell alone gave (+1/−1) at 1.04 eV.", "The level (+1/−1) takes more than one electron at once (negative U), and there the charge 0 lies 0.50 eV higher with its hole self-trapped (and its self-interaction taken out).", "At a charge of +1, it has 1 As at 1.56 Å and 1 Al at 1.80 Å. At a charge of −1, it has 2 Al at 1.84 to 1.87 Å.", "The following capture's numbers are only for information, and aren't settled, since one of its two states is never stable. At a charge of 0 the defect can capture an electron from the conduction-band bottom, which frees 1.56 eV. The atoms then move, by 3.1 amu^½ Å in mass-weighted distance, and give 0.75 eV to phonons, so the emission peaks at 0.81 eV. Of that relaxation, 0.08 eV is the correction for the cell's size, mostly for the ions' polarisation beyond it. The motion and its forces are only those within the cell. By the forces that set off that motion, the phonons' mean energy is 68 meV, and so the Huang–Rhys factor is 11. That makes the band 0.53 eV wide at half its height in the cold, and 0.57 eV at 300 K. The two states' parabolas cross 0.22 eV up, which is the classical barrier to capture without light. Any error in HSE06's gap passes into these energies. This capture is at the level (0/−1), 0.53 eV above the valence-band top and 1.56 eV below the conduction-band bottom. That isn't among the levels above, since the state at a charge of 0 misses being stable by 0.50 eV where it comes nearest. In that state the hole traps itself. 30% of its orbital is on one H, with 27% on one As nearby. The H's 2 bonds to Al, of 1.84 to 1.87 Å, lengthen by 0.13 Å. The angle between those two bonds opens from 119° to 141°.", "With the Fermi level at the valence-band top, the formation energy is 2.64 eV at a charge of 0. By these runs that charge is never stable."]}, "run_times": {"this_property": ["Our DFT code, r²SCAN single point (2 atoms, 6×6×6 k-mesh): 4 s on 4 vCPUs (AMD EPYC).", "Our DFT code, HSE06 single point with band energies (2 atoms, 6×6×6 k-mesh, bands at 1 k-point): 5 s on 16 vCPUs (AMD EPYC).", "Our DFT code, r²SCAN single point with band energies (2 atoms, 7×7×7 k-mesh, bands at 4 k-points): 5 s on 4 vCPUs (AMD EPYC).", "Our DFT code, r²SCAN DFPT Γ-point phonons, permittivity and Born charges with their ground state (2 atoms, 7×7×7 k-mesh, 7×7×7 k-mesh for the density and further k-points of its own for the field's response): 6 s on 4 vCPUs (AMD EPYC).", "pydefect, finite-size charge corrections, 19 runs: 2 s each on 4 vCPUs (Intel Xeon), summing to 38 s.", "Its runs, timed or not, include those on the perfect crystal, and any on an element, but not those behind its hull of competing phases."]}}